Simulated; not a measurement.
{"formula": "CsSbF4", "space_group": "Pbam", "property": "point defect", "of": {"defect": "F vacancy", "site": ["F", "4g", 0.112, 0.7182, 0]}, "method": {"name": "r²SCAN supercell at one k-point, searched from several starting structures in PBEsol, corrected for its size, and set against HSE06's band edges", "program": "VASP 6.6.1, with our DFT code for the band edges and the permittivity, and pydefect 0.10.1 for the correction", "known_error": "Seven anion vacancies' levels were 0.6 eV from measured ones on average; formation energies were 0.5 eV off for Schottky and Frenkel pairs, nearly all in halides, and a like calculation of neutral oxygen vacancies was 0.8 eV off."}, "notes": ["Charges from +1 to −1 were calculated, in a supercell of 96 atoms whose images lie 11.5 Å apart. There, at one mean-value k-point, away from Γ, VASP relaxed seven defect structures with PBEsol, and then, with r²SCAN, the best at each charge that the defect held. A relaxation stops, often at its first step in the second functional, once it is predicted to gain under 4 meV more in the first or 8 meV in the second, and that gain is counted. One that runs out of steps may have up to 50 meV left. The size correction (after Kumagai and Oba) uses a static permittivity of 7.0 to 15.1 by axis. Of three sites it is on the one that is lowest at a charge of +1, by 0.15 and 0.17 eV in PBEsol. Its other charges were started only there, and on another site its levels may differ. Of the five sites that F has, only three were calculated.", "The remaining notes are on the crystal's structure and ground state.", "The gap of a halide in r²SCAN is typically 25 to 35% too narrow, by our tests."], "values": {"host_band_gap_eV": 5.84, "stable_charges": [1, 0, -1], "transition_levels": [{"charges": "+1/0", "above_valence_band_eV": 3.82, "below_conduction_band_eV": 2.03}, {"charges": "0/-1", "above_valence_band_eV": 4.04, "below_conduction_band_eV": 1.8}], "formation_energy_with_fermi_level_at_valence_band_top_eV": {"+1": -2.28, "0": 1.53, "-1": 5.57}, "formation_energy_with_fermi_level_in_mid_gap_eV": 0.64, "growth_for_these_energies": {"favours_the_defect": "most", "chemical_potentials_from_elements_at_0_K_eV": {"F": -3.42}, "in_equilibrium_with": ["elemental Sb", "solid Cs₂SbF₅ from the Materials Project"]}, "opposite_growth": {"chemical_potentials_from_elements_at_0_K_eV": {"F": -2.97}, "in_equilibrium_with": ["solid CsSbF₆ from the Materials Project"], "adds_to_formation_energy_eV": 0.45}, "unpaired_electrons": {"+1": 0, "0": 1, "-1": 0}, "capture_of_a_carrier": {"charge_before": 0, "captures": "hole", "zero_phonon_line_eV": 3.82, "relaxation_energy_eV": 2.7, "mean_phonon_energy_meV": 25, "huang_rhys_factor": 109.3, "classical_barrier_to_nonradiative_capture_eV": 0.12, "emission_peak_if_radiative_eV": 1.12, "emission_width_at_300_K_eV": 0.91}}, "structure": {"cell": {"a": 9.619, "b": 15.702, "c": 6.342}, "sites": [["Cs", "4g", 0.0914, 0.1155, 0], ["Cs", "4h", 0.1384, 0.7624, 0.5], ["Sb", "4g", 0.0292, 0.3712, 0], ["Sb", "4h", 0.2129, 0.499, 0.5], ["F", "4g", 0.112, 0.7182, 0], ["F", "4h", 0.1627, 0.0966, 0.5], ["F", "8i", 0.1106, 0.2949, 0.2236], ["F", "8i", 0.1237, 0.5857, 0.2442], ["F", "8i", 0.1596, 0.9524, 0.2796]], "relaxed_in": "r²SCAN", "starting_structure": "a measured one from the Crystallography Open Database"}, "ground_state": {"method": "r²SCAN", "program": "our DFT code", "energy_above_hull_meV_per_atom": 0, "magnetic_order": "none"}, "notes_on_the_results": {"notes": ["Aligned by the mean electrostatic potential, HSE06's valence-band top lies 0.54 eV below r²SCAN's, and its conduction-band bottom 0.23 eV above r²SCAN's, whose gap is 5.07 eV with the supercell's settings. These values leave out spin–orbit coupling, which narrows the ground state's gap by 0.06 eV. Unless it is said below, a deep level stays put while those edges move, so its depth changes by that edge's shift.", "At a charge of +1, its nearest Sb (at first 1.95 Å away) moves about 0.35 Å outwards. At a charge of 0, with one unpaired electron and 71% of the atoms' spin on one Sb, its nearest Sb (at first 1.95 Å away) moves about 0.2 Å inwards. At a charge of −1, its nearest Sb (at first 1.95 Å away) moves about 0.3 Å inwards.", "At a charge of 0 the defect can capture a hole from the valence-band top, which frees 3.82 eV. The atoms then move, by 8.0 amu^½ Å in mass-weighted distance, and give 2.70 eV to phonons, so the emission peaks at 1.12 eV. Of that relaxation, 0.47 eV is the correction for the cell's size, mostly for the ions' polarisation beyond it. The motion and its forces are only those within the cell. By the forces that set off that motion, the phonons' mean energy is 25 meV, and so the Huang–Rhys factor is 109. That makes the band 0.61 eV wide at half its height in the cold, and 0.91 eV at 300 K. The two states' parabolas cross 0.12 eV up, which is the classical barrier to capture without light. Any error in HSE06's gap passes into these energies. Stiff modes rule the phonons' mean energy, so the Huang–Rhys factor is a lower bound. The hole is taken from its band's edge, though by this method it first traps itself in this crystal, by 1.67 eV, which would lower the zero-phonon line by as much. In our tests in GaN, this method's emission peaks were 0.15 to 0.9 eV too low.", "F₂ is taken as no richer than at 1000 K and 1 bar, and all else is at 0 K. With the Fermi level less than 2.28 eV above the valence-band top, or less than 0.27 eV below the conduction-band bottom, its energy is below zero, so it would form until it had pushed the Fermi level back.", "By this method, the last electron at a charge of −1 is bound hardly more deeply, if at all, than one that traps itself in the perfect crystal, which gains 1.92 eV with its self-interaction avoided. So it may belong or pass to the host, and that charge may not be stable. The charge 0 is stable by only 0.11 eV, which is within this method's error, so it may not be stable at all. HSE06 often makes so wide a gap too narrow, by a few tenths of an eV or, in the widest, by over 2 eV, so levels may lie further from one edge or both than is given, and one just inside the true gap may be missed. The edges' error also passes into the formation energies of charged states, and of those with a shallow or localised carrier."]}, "run_times": {"this_property": ["Our DFT code, r²SCAN single point (48 atoms, 12 k-points): 34 s on 4 vCPUs (Intel Xeon).", "Our DFT code, HSE06 single point with band energies (48 atoms, 6 k-points, bands at 3 k-points): 5.5 min on 32 vCPUs (Intel Xeon).", "Our DFT code, r²SCAN single point with band energies (48 atoms, 30 k-points, bands at 4 k-points): 24 s on 16 vCPUs (Intel Xeon).", "Our DFT code, r²SCAN DFPT Γ-point phonons, permittivity and Born charges with their ground state (48 atoms, 12 k-points, further k-points of its own for the field's response): 5.9 min on 16 vCPUs (Intel Xeon).", "pydefect, finite-size charge corrections, 8 runs: 2 to 3 s each on 4 vCPUs, summing to 20 s.", "Its runs, timed or not, include those on the perfect crystal, and any on an element, but not those behind its hull of competing phases."]}}